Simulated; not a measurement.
{"formula": "LiDySn", "space_group": "P6_3mc", "property": "surface energy and work function", "of": {"face": "(1 0 -1 0)", "terminations": ["Li2Sn2, with 2 Dy at 1.25 Å beneath it as cut", "Li2Sn2, with Dy at 1.16 Å beneath it as cut"]}, "method": {"name": "r²SCAN on a slab", "program": "our DFT code", "known_error": "In our r²SCAN tests, work functions were 0.2 eV too low on average and up to 0.7 (37 faces of 16 crystals), and five elements' mean surface energies within 21% of measurement; compounds' are untested."}, "notes": ["The surface stress is rough: in our test on one face of a metal, it went from 0.8 to 1.9 N/m with the mesh and the thickness.", "The slab's two sides differ, so its energy and stress are their means, and any pair of numbers is in the order of the terminations.", "The slab is bare and stoichiometric. A learned potential (PET-OMat) chose its cut and starting positions, from which r²SCAN relaxed it, with its middle held. A reconstruction may have been missed, and no other thickness was tried.", "The values leave out spin–orbit coupling.", "The remaining notes are on the crystal's structure and ground state.", "Dy is calculated as trivalent, with its 4f electrons held in the core, so their moment and levels are left out. Its PAW file is pslibrary's, regenerated with an added f projector that was set by agreement with VASP.", "The ground state's values with spin–orbit coupling are our DFT code's without it, plus the changes that VASP finds in r²SCAN, since our DFT code can't add it with our PAW files that hold 4f electrons in the core."], "caution": "The crystal's structure or ground state is in some doubt; see the notes after the results.", "structure": {"cell": {"a": 9.315, "c": 7.349}, "sites": [["Li", "2b", "1/3", "2/3", 0], ["Li", "6c", 0.1668, 0.8332, 0.3818], ["Dy", "2a", 0, 0, 0.1729], ["Dy", "6c", 0.4883, 0.5117, 0.679], ["Sn", "2b", "1/3", "2/3", 0.4135], ["Sn", "6c", 0.1667, 0.8333, 0.9429]], "relaxed_in": "r²SCAN", "starting_structure": "a calculated one from the Materials Project", "slab": {"atoms": 48, "thickness_A": 16.1, "surface_cell": {"a": 7.35, "b": 9.32, "gamma": 90.0}}}, "values": {"mean_surface_energy_J_per_m2": 1.24, "work_function_eV": [3.92, 3.84], "mean_tensile_surface_stress_averaged_over_directions_N_per_m": 0.6, "outer_atoms_move_out_from_slab_middle_A": [{"Li": 0.34, "Sn": -0.08}, {"Sn": -0.12, "Li": 0.38}]}, "ground_state": {"method": "r²SCAN", "program": "our DFT code", "energy_above_hull_meV_per_atom": 0, "magnetic_order_without_4f_moments": "none"}, "notes_on_the_results": {"notes": ["The cut breaks 11.7 Dy–Sn (3.17 to 3.35 Å), 11.7 Li–Dy (3.10 to 3.44 Å) and 11.7 Li–Sn (2.70 to 2.73 Å) bonds per nm², for the two new faces together.", "Another cut of this face gives 1.27 J/m².", "The remaining notes are on the crystal's structure and ground state.", "The ground state's bands, in r²SCAN, touch or overlap only slightly, and that functional can close a real gap."]}, "run_times": {"this_property": ["The learned potential PET-OMat, first guess at the structure, which DFT may not use (24 atoms): 9 s on 4 vCPUs (Intel Xeon).", "The learned potential PET-OMat, screening and relaxations of candidate slabs, 4 runs: from 85 s (at most 112 atoms, 1 face) to 5.5 min (at most 112 atoms, 10 faces) on 16 vCPUs (AMD EPYC), summing to 12 min.", "Our DFT code, r²SCAN relaxation in a fixed cell, 7 runs (cell with vacuum): from 55 s (48 atoms, 16 k-points, 6 steps) to 5.5 min (96 atoms, 12 k-points, 7 steps) on 16 vCPUs (AMD EPYC), summing to 13 min.", "Our DFT code, r²SCAN single point, 11 runs: from 23 s (24 atoms, 324 k-points) to 8.5 min (96 atoms, 20 k-points, cell with vacuum) on 16 vCPUs, summing to 22 min.", "Together these used 12 vCPU-hours.", "These runs were for 7 cuts of its faces together."]}}